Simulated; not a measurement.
{"formula": "Ca2NiCu3", "space_group": "P6_3/mmc", "property": "plasma frequency and Fermi velocity", "method": {"name": "r²SCAN", "program": "The DFT code and BoltzTraP2 26.3.1", "known_error": "In our tests on 28 metals, its plasma frequencies missed the measured ones by 13% in the median and were mostly too high, most of all in the magnets Fe and FeSn, at 1.7 and 2.6 times the measured."}, "notes": ["BoltzTraP2 interpolated the bands from 1440 irreducible k-points. The sums over the Fermi surface are at 300 K, without spin–orbit coupling. The plasma frequency is Drude's, unscreened. All electrons are taken to have one mean free path λ, which isn't calculated. Correlations that make electrons heavier are left out."], "values": {"plasma_frequency_eV": 4.23, "rms_fermi_velocity_1e5_m_per_s": 4.77, "resistivity_times_mean_free_path_1e-16_ohm_m2": 14.2, "lowest_plasma_frequency_eV": 4.03, "highest_plasma_frequency_eV": 4.59, "resistivity_times_mean_free_path_along_best_axis_1e-16_ohm_m2": 12.1, "resistivity_times_mean_free_path_along_worst_axis_1e-16_ohm_m2": 15.5}, "structure": {"cell": {"a": 5.17, "c": 8.571}, "sites": [["Ca", "4f", "1/3", "2/3", 0.0592], ["Ni", "2a", 0, 0, 0], ["Cu", "6h", 0.838, 0.676, 0.25]], "relaxed_in": "r²SCAN", "starting_structure": "a calculated one from the Alexandria database"}, "ground_state": {"method": "r²SCAN", "program": "dft", "energy_above_hull_meV_per_atom": 36, "magnetic_order": "none"}, "notes_on_the_results": {"notes": ["The plasma frequency is 4.03 eV in the ab plane and 4.59 along c, with a root mean square of 4.23. On their own k-mesh, these sums have 0.50 states per eV and atom at the Fermi level.", "The resistivity times λ is 15.5 × 10⁻¹⁶ Ω m² in the ab plane and 12.1 along c, with a harmonic mean of 14.2."]}, "run_times": {"this_property": ["r²SCAN single point with band energies (12 atoms, 320 k-points, bands at 48 k-points): 28 s on 4 vCPUs (AMD EPYC).", "r²SCAN single point with band energies, 9 runs (12 atoms, 320 k-points): from 12 s (bands at 105 k-points) to 58 s (bands at 320 k-points) on 16 vCPUs, summing to 4.0 min.", "BoltzTraP2, band interpolation and Boltzmann transport, 5 runs (12 atoms, 9 bands): from 5 s (48 irreducible k-points) to 16 s (1,440 irreducible k-points) on 4 vCPUs (AMD EPYC), summing to 41 s.", "Together these used 68 vCPU-minutes."]}}